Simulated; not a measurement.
{"formula": "SiTe", "space_group": "R-3m", "property": "one free layer's structure and bands, and the energy to peel it off the crystal", "method": {"name": "r²SCAN+rVV10", "program": "dft", "known_error": "In our tests its exfoliation energies lay within the wide scatter of measurements for three crystals and 35% under the one measurement for a fourth, the gaps of 11 monolayers were on average a fifth narrower than tunnelling spectra give on a substrate (which itself narrows them), and the ionisation energies of three dichalcogenides were within 0.15 eV of the usual values on a substrate, so that with the narrow gaps their affinities came out 0.4 to 0.6 eV too large, while wide-gap BN's ionisation energy was 1.5 eV too small."}, "notes": ["Energies are for each Å² that the layer has in the crystal.", "The layer is polar, so its ionisation energies and affinities are for its lower face and then its upper one, by the heights in its structure.", "The layer's values leave out spin–orbit coupling, which can narrow a gap by several tenths of an eV, and move its edges, where they have Te states.", "The layer was relaxed with about 14 Å of vacuum between its images, keeping its symmetry, and wasn't tested for distortions or unstable vibrations. Its cell is converged to about 0.3% by its stress, with any steps made between relaxations in fixed cells.", "The space group and the ground state are the bulk crystal's, as are the sizes of the errors in the later notes, though their warnings about the method hold for the layer too."], "caution": "Some of these results are doubtful; see the notes after them.", "values": {"exfoliation_energy_meV_per_Å2": 57.8, "exfoliation_energy_meV_per_atom": 373, "layer_band_gap_eV": 2.08, "layer_gap_is_direct": false, "layer_least_direct_gap_eV": 2.26, "layer_valence_top_at": "a point 0.4 of the way from Γ to K", "layer_conduction_bottom_at": "a point 0.7 of the way from Γ to M", "layer_ionisation_energy_eV": [6.06, 5.49], "layer_electron_affinity_eV": [3.98, 3.41], "layer_step_in_vacuum_level_eV": 0.57, "layer_magnetic_order": "none", "layer_thickness_between_outermost_nuclei_Å": 1.52, "layer_strain_when_freed_percent": -1.6, "layer_spacing_in_the_crystal_Å": 3.99, "shortest_contact_between_layers_Å": 2.7}, "structure": {"free_layer": {"layer_group_in_its_standard_setting": "p3m1", "cell": {"a": 3.798, "b": 3.798, "gamma": 120.0}, "columns": ["element", "x", "y", "height_Å"], "atoms": [["Si", 0.0, 0.0, -0.759], ["Te", 0.3333, 0.6667, 0.759]], "relaxed_in": "r²SCAN+rVV10"}, "bulk_crystal": {"cell": {"a": 3.858, "c": 23.968}, "sites": [["Si", "6c", 0, 0, 0.1986], ["Te", "6c", 0, 0, 0.4064]], "relaxed_in": "r²SCAN+rVV10", "starting_structure": "a calculated one from the Alexandria database"}}, "ground_state": {"method": "r²SCAN+rVV10", "program": "dft", "energy_above_hull_meV_per_atom": 132, "magnetic_order": "none"}, "notes_on_the_results": {"notes": ["Where the edges lie is less sure than the gap, since other valleys may come close.", "The layer's gap in HSE06 isn't given, since that is set up only for a layer with a gap of its own whose two faces' vacuum levels differ by under 0.5 eV.", "In the DFT code's r²SCAN+rVV10, with no dipole correction, the layer's gap is 1.80 eV with spin–orbit coupling and 2.09 eV without. Without the dipole correction, the field of the layer's images can move both these results, so neither can be set against the 2.08 eV that it has with that correction.", "The gap with spin–orbit coupling isn't given as a value, since its run lacks a dipole correction.", "The shortest contact between the crystal's layers is Si–Si, which may be partly a chemical bond, unlike those in the van der Waals crystals of our tests.", "The remaining notes are on the crystal's structure and ground state.", "Another structure of this formula, one from Alexandria in space group Cmc2_1, lies 74 meV per atom below the crystal."]}, "run_times": {"this_property": ["r²SCAN+rVV10 single point, 11 runs: from 4 s (2 atoms, 196 k-points, cell with vacuum) to 38 s (4 atoms, 1,764 k-points) on 4 vCPUs, summing to 2.3 min.", "r²SCAN+rVV10 single point, 2 runs (4 atoms, 1,764 k-points): 25 to 39 s each on 16 vCPUs (Intel Xeon).", "r²SCAN+rVV10 relaxation in a fixed cell, 3 runs (2 atoms, 196 k-points, cell with vacuum, 4 steps): 5 s each on 4 vCPUs (AMD EPYC), summing to 15 s.", "r²SCAN+rVV10 single point with band energies, 6 runs (2 atoms, 36 k-points, cell with vacuum): from 5 s (bands at 40 k-points) to 10 s (bands at 26 k-points) on 4 vCPUs, summing to 37 s.", "r²SCAN+rVV10+SOC single point with band energies (2 atoms, 36 k-points, bands at 11 k-points, cell with vacuum): 6 s on 4 vCPUs (AMD EPYC).", "r²SCAN+rVV10+SOC single point with band energies (2 atoms, 36 k-points, with a search for the band edges over many further k-points, cell with vacuum): 5 s on 16 vCPUs (Intel Xeon).", "Together these used 31 vCPU-minutes."]}}